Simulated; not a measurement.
{"property": "adsorption energy", "adsorbate": "AlMe2Cl", "adsorbate_name": "chlorodimethylaluminium", "adsorbate_formula": "C2H6AlCl", "surface": "bare Cu(110)", "series": ["Adsorption of the methylaluminium chlorides on bare Cu(110), changing the number of Cl", "Adsorption of compounds of Al on bare Cu(110), changing the ligands", "Adsorption of AlMe2Cl on bare Cu, changing the face"], "definition": "The energy of the slab with one adsorbate, less those of the relaxed clean slab and the free adsorbate, so that a negative one means binding. It has no zero-point, thermal or spin–orbit term.", "method": "Plane-wave PAW DFT, with a dipole correction and Gaussian smearing of 0.2 eV, extrapolated to none. r²SCAN+rVV10 relaxed the slabs at a cutoff of 570 eV with a shifted 2×2 mesh, and their energies are single points with a shifted 4×4 mesh. rev-vdW-DF2 and vdW-DF2 each relaxed the lowest structure and its references again, with no search of its own (so a looser form may be lower in it) and with the slab scaled to its own lattice, at 510 eV (570 for vdW-DF2). The free adsorbate is in a box, at Γ with 0.01 eV of smearing, relaxed from a conformer that the learned potential OrbMol chose. The DFT code's cutoffs are the middle of a smooth edge, and its single points have its search for lower electronic states. The slab's runs have no spin.", "slab": "The slab was cut from the bulk crystal, with 6 atomic layers. The lowest 2 are held at the bulk's places. Its cell has 72 Cu, and one adsorbate on one side, which is 0.93 per nm².", "search": "The learned potential PET-MAD with D3 and another learned potential proposed poses from 240 starts and 48 further moves. DFT took a few steps in 10 trials, and went on to relax 4. The search was for the whole molecule, and didn't look for its reactions, whose products may lie much lower. Starts were put in contact, so a barrier may lie between the gas and a structure here.", "known_errors": "Against 16 measured energies of NH₃ and small organic molecules on Cu, Ag, Au and Pt, r²SCAN+rVV10 failed our check. It missed them by 0.22 eV on average (31% of their mean), always binding too strongly, and changes between like cases by 0.22 eV (42%). The other methods' errors in the energies were 11% in rev-vdW-DF2, 34% in vdW-DF2 and 55% in RPBE (4 cases). None of those adsorbates had Al or Cl. Against the RPA on its own structures, on Cu, Ru, Mo and TiN, r²SCAN+rVV10 bound molecules more strongly by 0.42 eV on average (44%, in 38 cases), and atoms and radicals by 0.45 eV (12%, in 17). rev-vdW-DF2 did so by 21% and 13%. In 70 random cases, two searches that were at least as thorough as this one differed by over 0.05 eV in five (by up to 1.2 eV, or about 50%), and in a sixth only one of them found a minimum with the molecule whole. So a lower structure is missed in a few per cent or more. In 25 cases, 1.3 to 2 times the area moved the energy by 0.02 eV on average (1%), and 0.19 at most. On ten metallic faces two more held layers moved CO's and O's energies by 0.06 eV on average (2%), and by 0.13 at most.", "notes": ["The energies count from a single molecule, but its vapour can be largely dimers or larger clusters, from which it would bind less strongly."], "adsorption_energy_eV": {"r²SCAN+rVV10": -2.03, "rev-vdW-DF2": -1.51, "vdW-DF2": -0.74}, "agreement": "The 3 functionals agree on the sign. They span 1.29 eV, or 64% of r²SCAN+rVV10's value.", "the_same_from_half_of_[AlMe2Cl]2_eV": {"r²SCAN+rVV10": -1.31, "rev-vdW-DF2": -0.87, "vdW-DF2": -0.21}, "log10_of_the_desorption_rate_per_s": {"about": "Only an estimate, which takes the binding energy for the barrier. Its prefactor of 1e16 per second is assumed, and could be off by two or three powers of ten. Each 0.1 eV of error in the energy is about another, and r²SCAN+rVV10 mostly binds too strongly, so the true rate is probably higher, and may lie outside the range. A reaction may come first.", "150 °C": {"r²SCAN+rVV10": -8, "range_over_the_functionals": [-8, 7]}, "300 °C": {"r²SCAN+rVV10": -2, "range_over_the_functionals": [-2, 9]}}, "in_r²SCAN+rVV10": {"geometry": {"about": "A bond here is a distance within 0.4 Å of the sum of two covalent radii, or 0.3 Å with H.", "binding": "Its Al is bonded to 5 Cu of the surface; its Cl is bonded to 2 Cu of the surface; 1 of its C is bonded to 1 Cu of the surface.", "bonds_to_the_surface": {"adsorbate Al (which had bonds to 2 C and 1 Cl) to surface Cu": {"ang": [2.5, 2.51, 2.58, 2.68, 2.91], "bond_index_ICOBI": [0.17, 0.2, 0.3, 0.13, 0.12]}, "adsorbate Cl (which had bonds to 1 Al) to surface Cu": {"ang": [2.32, 2.53], "bond_index_ICOBI": [0.13, 0.11]}, "adsorbate C (which had bonds to 1 Al and 3 H) to surface Cu": {"ang": [2.26], "bond_index_ICOBI": [0.09]}}, "height_of_its_lowest_Al_over_the_outermost_Cu_ang": 1.44, "its_most_changed_bonds_free_and_adsorbed_ang": {"Al–Cl": [[2.112, 2.422]], "Al–C": [[1.937, 2.036], [1.937, 1.993]], "C–H": [[1.091, 1.107], [1.093, 1.109], [1.091, 1.094], [1.094, 1.096]]}, "angles_free_and_adsorbed_deg": {"at its bonded Al": [[116.4, 116.5, 127.1], [99.3, 101.1, 110.9]]}, "largest_move_in_the_slab_but_for_H_ang": {"Cu": 0.11}, "shortest_distance_to_its_periodic_images_ang": 6.15}, "parts_of_the_energy_eV": {"straining_the_slab": 0.12, "straining_the_adsorbate": 1.59, "between_its_periodic_images_without_the_slab": -0.01, "joining_the_two_in_those_shapes": -3.73}, "rVV10's_term_within_the_whole_eV": -0.52, "bader_charges_e": {"net_on_the_adsorbate's_atoms": 0.11, "at_its_closest_bonds_before_and_after": {"adsorbate C (which had bonds to 1 Al and 3 H)": [-0.77, -0.74], "adsorbate Cl (which had bonds to 1 Al)": [-0.85, -0.71], "adsorbate Al (which had bonds to 2 C and 1 Cl)": [2.36, 2.23], "surface Cu": [0.0, 0.03]}}, "dipole_of_the_free_adsorbate_debye": 2.09, "work_function_clean_and_covered_eV": [4.53, 4.27], "d_band_centre_of_the_clean_site_from_the_fermi_level_eV": {"Cu": -2.44}, "other_relaxed_structures": [{"binding": "Its Al is bonded to 4 Cu of the surface; its Cl is bonded to 1 Cu of the surface; 2 of its C are each bonded to 1 Cu of the surface.", "closest_bonds": ["adsorbate Al (which had bonds to 2 C and 1 Cl) to surface Cu, 2.40 Å", "adsorbate Al (which had bonds to 2 C and 1 Cl) to surface Cu, 2.50 Å"], "energy_from_the_same_zero_eV": -2.01}], "structure": {"about": "In Å, from the slab's nearest atom, with z along the outward normal.", "cell_ang": [[10.07, 0.0, 0.0], [0.0, 10.681, 0.0], [0.0, 0.0, 27.0]], "adsorbate": ["Al -0.89 -1.91 1.35", "C -0.28 -0.18 2.24", "H 0.42 -0.56 2.99", "H -1.18 0.19 2.73", "H 0.22 0.72 1.84", "C -2.36 -2.76 2.39", "H -3.13 -2.01 2.62", "H -1.92 -3.12 3.32", "H -2.92 -3.64 2.00", "Cl 0.98 -3.34 1.95"], "nearest_atoms_of_the_slab": ["Cu 0.00 0.00 0.00", "Cu -2.49 -3.57 -0.01", "Cu 0.05 -3.69 -0.15", "Cu 2.54 -3.60 -0.03", "Cu -1.23 -1.82 -1.21", "Cu -2.53 -0.02 -0.14", "Cu -5.02 -3.60 -0.11", "Cu 2.55 -0.02 -0.12", "Cu 1.28 -1.79 -1.26", "Cu 1.27 1.75 -1.24", "Cu 0.02 3.53 -0.12", "Cu -1.25 1.76 -1.26", "Cu -3.75 -5.36 -1.22", "Cu -3.77 -1.82 -1.25", "Cu -5.02 -0.03 -0.10", "Cu 1.30 -5.42 -1.29"]}}, "as_the_other_functionals_relaxed_it": {"rev-vdW-DF2": {"lattice_longer_by_percent": 1.3, "binding": "Its Al is bonded to 4 Cu of the surface; its Cl is bonded to 2 Cu of the surface; 1 of its C is bonded to 1 Cu of the surface.", "bond_from_its_Al_to_Cu_ang": 2.49}, "vdW-DF2": {"lattice_longer_by_percent": 5.4, "binding": "Its Al is bonded to 2 Cu of the surface; its Cl is bonded to 2 Cu of the surface.", "bond_from_its_Al_to_Cu_ang": 2.74}}, "orbital_levels_from_the_vacuum_eV": {"about": "An empty level within 1.2 eV of the vacuum is left out.", "r²SCAN+rVV10": {"free_adsorbate": {"highest_filled": -6.88}}}, "runs_below": "They are those on the slab with its adsorbate, and any that ran out of memory. The references' had like inputs, and are left out with their warnings. The first steps were stopped after six on purpose, which the DFT code can call a failure.", "run_times": ["relaxations with a learned potential, and not DFT (82 atoms): 32 s on one shared H100.", "search for poses with the learned potential PET-MAD-S 1.6.0 and D3 (82 atoms): 852 s on 16 vCPUs (Intel Xeon).", "r²SCAN+rVV10 first steps from several poses in the DFT code, 3 runs (82 atoms): 550 to 1,746 s each on 8 vCPUs (AMD EPYC, Intel Xeon).", "r²SCAN+rVV10 relaxation, 4 runs (82 atoms): 129 to 912 s each on 8 vCPUs (AMD EPYC, Intel Xeon).", "r²SCAN+rVV10 single point, 2 runs (82 atoms): 232 to 677 s each on 16 vCPUs (AMD EPYC).", "rev-vdW-DF2 relaxation (82 atoms): 742 s on 8 vCPUs (Intel Xeon).", "rev-vdW-DF2 single point (82 atoms): 214 s on 16 vCPUs (Intel Xeon).", "vdW-DF2 relaxation (82 atoms): 1,825 s on 8 vCPUs (Intel Xeon).", "vdW-DF2 single point (82 atoms): 215 s on 16 vCPUs (Intel Xeon).", "run in the DFT code that needed more memory: 62 s on 8 vCPUs (AMD EPYC)."]}